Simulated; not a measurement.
{"formula": "Mn2FeB2", "space_group": "P4/mbm", "property": "Bader charges", "method": {"name": "r²SCAN, with Bader's analysis of the density", "program": "our DFT code", "known_error": "In our tests on over 100 crystals, our DFT code's and VASP's mean charges of an element differed by 0.01 e in the median, and by about 0.3 e at most, in perchlorates, where our DFT code's match a calculation with all the electrons."}, "notes": ["A Bader charge is not an oxidation state: in a salt it's usually smaller, and in an alloy it also counts how the atoms share the space.", "Our own script averages the atoms' charges, and gives any maximum of the density on a bond between two like atoms of a non-metal or metalloid to those atoms.", "Electrons between the atoms, as in an electride, count as an atom's unless the density has a maximum there.", "The remaining notes are on the crystal's structure and ground state.", "r²SCAN puts the magnetic metals Cr, Fe and Co too low in energy beside many of their compounds, so one that has been made can seem unstable, most of all where that element is among its competing phases.", "r²SCAN can give a metal moments that are too large, or that the real one lacks, and can choose the wrong order."], "values": {"mean_charges_e": {"Mn": 0.7, "Fe": 0.18, "B": -0.79}, "mean_basin_volumes_Å3": {"Mn": 8.9, "Fe": 10.1, "B": 8.4}}, "structure": {"cell": {"a": 5.484, "c": 2.971}, "sites": [["Mn", "4g", 0.1741, 0.6741, 0], ["Fe", "2b", 0, 0, 0.5], ["B", "4h", 0.383, 0.883, 0.5]], "relaxed_in": "r²SCAN", "starting_structure": "a calculated one from the Alexandria database"}, "ground_state": {"method": "r²SCAN", "program": "our DFT code", "energy_above_hull_meV_per_atom": 37, "magnetic_order": "ferromagnetic"}, "run_times": {"this_property": ["Our DFT code, r²SCAN single point with Bader charges (10 atoms, 980 k-points, spin-polarised): 49 s on 4 vCPUs (AMD EPYC)."]}}